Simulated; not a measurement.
{"formula": "AsP5", "space_group": "Cm", "property": "one free layer's structure and bands, and the energy to peel it off the crystal", "method": {"name": "r²SCAN+rVV10, with HSE06 for the gap that is marked so", "program": "dft", "known_error": "In our tests its exfoliation energies lay within the wide scatter of measurements for three crystals and 35% under the one measurement for a fourth, the gaps of 11 monolayers were on average a fifth narrower than tunnelling spectra give on a substrate (which itself narrows them), and the ionisation energies of three dichalcogenides were within 0.15 eV of the usual values on a substrate, so that with the narrow gaps their affinities came out 0.4 to 0.6 eV too large, while wide-gap BN's ionisation energy was 1.5 eV too small. Those tests were all without HSE06."}, "notes": ["A layer's two faces differ, and the crystal's layers all point one way, so the free layer's energy includes that of the field across it, which the crystal lacks.", "The layer is polar, so its ionisation energies and affinities are for its lower face and then its upper one, by the heights in its structure.", "The layer's values leave out spin–orbit coupling.", "The layer was relaxed with about 14 Å of vacuum between its images, keeping its symmetry, and wasn't tested for distortions or unstable vibrations. Its cell is converged to about 0.3% by its stress, with any steps made between relaxations in fixed cells.", "The space group and the ground state are the bulk crystal's, as are the sizes of the errors in the later notes, though their warnings about the method hold for the layer too."], "caution": "Some of these results are doubtful; see the notes after them.", "values": {"exfoliation_energy_meV_per_Å2": 23.9, "exfoliation_energy_meV_per_atom": 93, "layer_band_gap_eV": 1.1, "layer_gap_is_direct": true, "layer_valence_top_at": "Γ", "layer_conduction_bottom_at": "Γ", "layer_band_gap_hse06_eV": 1.58, "layer_ionisation_energy_eV": [4.99, 5.26], "layer_electron_affinity_eV": [3.9, 4.16], "layer_step_in_vacuum_level_eV": 0.26, "layer_magnetic_order": "none", "layer_thickness_between_outermost_nuclei_Å": 3.0, "layer_strain_when_freed_percent": {"least": -0.4, "greatest": 1.9}, "layer_spacing_in_the_crystal_Å": 5.32, "shortest_contact_between_layers_Å": 3.56}, "structure": {"free_layer": {"layer_group_in_its_standard_setting": "cm11", "cell": {"a": 3.337, "b": 7.309, "gamma": 103.19}, "columns": ["element", "x", "y", "height_Å"], "atoms": [["As", 0.0045, 0.0091, -1.501], ["P", 0.3945, 0.7889, -1.118], ["P", 0.6863, 0.3726, -0.296], ["P", 0.0952, 0.1904, 0.503], ["P", 0.3801, 0.7603, 1.098], ["P", 0.7805, 0.561, 1.501]], "relaxed_in": "r²SCAN+rVV10"}, "bulk_crystal": {"cell": {"a": 10.765, "b": 3.351, "c": 8.118, "beta": 121.87}, "sites": [["As", "2a", 0, 0, 0], ["P", "2a", 0.0369, 0, 0.4886], ["P", "2a", 0.2589, 0, 0.1387], ["P", "2a", 0.4263, 0, 0.7675], ["P", "2a", 0.6025, 0, 0.701], ["P", "2a", 0.7919, 0, 0.3449]], "relaxed_in": "r²SCAN+rVV10", "starting_structure": "a calculated one from the Alexandria database"}}, "ground_state": {"method": "r²SCAN+rVV10", "program": "dft", "energy_above_hull_meV_per_atom": 30, "magnetic_order": "none"}, "notes_on_the_results": {"notes": ["Where the edges lie is less sure than the gap, since other valleys may come close.", "In HSE06, by the DFT code, at the same positions and without spin–orbit coupling or a dipole correction, the layer's gap is 1.58 eV, direct or nearly so. The crystal's gap in HSE06 is 0.77 eV.", "The shortest contact between the crystal's layers is P–P, which may be partly a chemical bond, unlike those in the van der Waals crystals of our tests.", "The remaining notes are on the crystal's structure and ground state.", "In r²SCAN+rVV10, a gap as narrow as this crystal's is often half the real one, or less."]}, "run_times": {"this_property": ["r²SCAN+rVV10 single point, 5 runs (6 atoms): from 11 s (28 k-points, cell with vacuum) to 26 s (315 k-points) on 4 vCPUs (AMD EPYC), summing to 98 s.", "r²SCAN+rVV10 single point, 4 runs (6 atoms, 315 k-points): 6 to 10 s each on 16 vCPUs (AMD EPYC), summing to 34 s.", "r²SCAN+rVV10 relaxation in a fixed cell, 4 runs (6 atoms, 45 k-points, cell with vacuum): from 9 s (5 steps) to 12 s (6 steps) on 16 vCPUs (AMD EPYC), summing to 42 s.", "r²SCAN+rVV10 single point with band energies (6 atoms, 28 k-points, bands at 62 k-points, cell with vacuum): 14 s on 16 vCPUs (AMD EPYC).", "r²SCAN+rVV10 single point with band energies (6 atoms, 28 k-points, bands at 10 k-points, cell with vacuum): 16 s on 4 vCPUs (AMD EPYC).", "HSE06 single point with band energies (6 atoms, 40 k-points, bands at 4 k-points, cell with vacuum): 21 s on 32 vCPUs (AMD EPYC).", "HSE06 single point with band energies (6 atoms, 135 k-points, bands at 6 k-points): 18 s on 16 vCPUs (AMD EPYC).", "Together these used 48 vCPU-minutes."]}}